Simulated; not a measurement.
{"formula": "NiPdCuGa", "space_group": "F-43m", "property": "Bader charges", "method": {"name": "r²SCAN, with Bader's analysis of the density", "program": "our DFT code", "known_error": "In our tests on over 100 crystals, our DFT code's and VASP's mean charges of an element differed by 0.01 e in the median, and by about 0.3 e at most, in perchlorates, where our DFT code's match a calculation with all the electrons."}, "notes": ["A Bader charge is not an oxidation state: in a salt it's usually smaller, and in an alloy it also counts how the atoms share the space.", "Our own script averages the atoms' charges, and gives any maximum of the density on a bond between two like atoms of a non-metal or metalloid to those atoms.", "Electrons between the atoms, as in an electride, count as an atom's unless the density has a maximum there."], "values": {"mean_charges_e": {"Ni": -0.09, "Pd": -0.55, "Cu": 0.13, "Ga": 0.51}, "mean_basin_volumes_Å3": {"Ni": 11.9, "Pd": 15.8, "Cu": 11.0, "Ga": 11.6}}, "structure": {"cell": {"a": 5.864}, "sites": [["Ni", "4a", 0, 0, 0], ["Pd", "4b", 0.5, 0.5, 0.5], ["Cu", "4c", 0.25, 0.25, 0.25], ["Ga", "4d", 0.75, 0.75, 0.75]], "relaxed_in": "r²SCAN", "starting_structure": "a calculated one from the Alexandria database"}, "ground_state": {"method": "r²SCAN", "program": "our DFT code", "energy_above_hull_meV_per_atom": 66, "magnetic_order": "none"}, "run_times": {"this_property": ["Our DFT code, r²SCAN single point with Bader charges (4 atoms, 16×16×16 k-mesh): 25 s on 4 vCPUs (Intel Xeon)."]}}